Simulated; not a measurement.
{"formula": "C6H13N15O5", "space_group": "P-1", "property": "electric field gradients and quadrupole couplings", "method": {"name": "r²SCAN+rVV10", "program": "dft", "known_error": "In our tests on 74 crystals, 83 quadrupole couplings of various elements lay typically 10% from the measured ones, and within 25% four times in five, though small ones can be far off."}, "notes": ["The gradients are for atoms at rest. Vzz is the tensor's principal value of largest size. A coupling is the size of eQVzz/h, for the isotope's tabulated quadrupole moment Q (Stone, IAEA, INDC(NDS)-0833, 2021). A site's number counts its element's sites in the structure's order.", "Our tests had no ²H, and no ¹⁴N in a molecule. Where water or a CH₃, NH₃ or NH₄ group turns, a measured coupling is an average, and can be far smaller.", "The remaining notes are on the crystal's structure and ground state.", "In a crystal of molecules, the gap in r²SCAN+rVV10 was typically 35 to 45% narrower than by G₀W₀ in our tests."], "caution": "Some of these results are doubtful; see the notes after them.", "values": {"sites": {"C1": {"Vzz_1e21_V_per_m2": -3.18, "asymmetry": 0.49}, "C2": {"Vzz_1e21_V_per_m2": 2.55, "asymmetry": 0.25}, "C3": {"Vzz_1e21_V_per_m2": -3.35, "asymmetry": 0.49}, "C4": {"Vzz_1e21_V_per_m2": 2.71, "asymmetry": 0.28}, "C5": {"Vzz_1e21_V_per_m2": 2.22, "asymmetry": 0.2}, "C6": {"Vzz_1e21_V_per_m2": -1.0, "asymmetry": 0.34}, "H1": {"Vzz_1e21_V_per_m2": 2.54, "asymmetry": 0.03, "isotope": "2H", "quadrupole_coupling_size_MHz": 0.175, "highest_NQR_line_MHz": 0.133}, "H2": {"Vzz_1e21_V_per_m2": 3.05, "asymmetry": 0.18, "isotope": "2H", "quadrupole_coupling_size_MHz": 0.211, "highest_NQR_line_MHz": 0.167}, "H3": {"Vzz_1e21_V_per_m2": 3.39, "asymmetry": 0.16, "isotope": "2H", "quadrupole_coupling_size_MHz": 0.234, "highest_NQR_line_MHz": 0.185}, "H4": {"Vzz_1e21_V_per_m2": 2.67, "asymmetry": 0.04, "isotope": "2H", "quadrupole_coupling_size_MHz": 0.184, "highest_NQR_line_MHz": 0.14}, "H5": {"Vzz_1e21_V_per_m2": 3.13, "asymmetry": 0.16, "isotope": "2H", "quadrupole_coupling_size_MHz": 0.216, "highest_NQR_line_MHz": 0.171}, "H6": {"Vzz_1e21_V_per_m2": 3.37, "asymmetry": 0.12, "isotope": "2H", "quadrupole_coupling_size_MHz": 0.233, "highest_NQR_line_MHz": 0.181}, "H7": {"Vzz_1e21_V_per_m2": 3.7, "asymmetry": 0.12, "isotope": "2H", "quadrupole_coupling_size_MHz": 0.256, "highest_NQR_line_MHz": 0.2}, "H8": {"Vzz_1e21_V_per_m2": 3.41, "asymmetry": 0.17, "isotope": "2H", "quadrupole_coupling_size_MHz": 0.236, "highest_NQR_line_MHz": 0.187}, "H9": {"Vzz_1e21_V_per_m2": 3.54, "asymmetry": 0.12, "isotope": "2H", "quadrupole_coupling_size_MHz": 0.245, "highest_NQR_line_MHz": 0.191}, "H10": {"Vzz_1e21_V_per_m2": 3.09, "asymmetry": 0.19, "isotope": "2H", "quadrupole_coupling_size_MHz": 0.214, "highest_NQR_line_MHz": 0.17}, "H11": {"Vzz_1e21_V_per_m2": 3.53, "asymmetry": 0.15, "isotope": "2H", "quadrupole_coupling_size_MHz": 0.244, "highest_NQR_line_MHz": 0.192}, "H12": {"Vzz_1e21_V_per_m2": 2.24, "asymmetry": 0.27, "isotope": "2H", "quadrupole_coupling_size_MHz": 0.155, "highest_NQR_line_MHz": 0.127}, "H13": {"Vzz_1e21_V_per_m2": 3.07, "asymmetry": 0.16, "isotope": "2H", "quadrupole_coupling_size_MHz": 0.212, "highest_NQR_line_MHz": 0.168}, "O1": {"Vzz_1e21_V_per_m2": 21.3, "asymmetry": 0.91, "isotope": "17O", "quadrupole_coupling_size_MHz": 13.2, "highest_NQR_line_MHz": 3.54}, "O2": {"Vzz_1e21_V_per_m2": -20.8, "asymmetry": 0.98, "isotope": "17O", "quadrupole_coupling_size_MHz": 12.9, "highest_NQR_line_MHz": 3.42}, "O3": {"Vzz_1e21_V_per_m2": 21.4, "asymmetry": 0.83, "isotope": "17O", "quadrupole_coupling_size_MHz": 13.3, "highest_NQR_line_MHz": 3.61}, "O4": {"Vzz_1e21_V_per_m2": 21.1, "asymmetry": 0.89, "isotope": "17O", "quadrupole_coupling_size_MHz": 13.1, "highest_NQR_line_MHz": 3.52}, "O5": {"Vzz_1e21_V_per_m2": -13.8, "asymmetry": 0.79, "isotope": "17O", "quadrupole_coupling_size_MHz": 8.57, "highest_NQR_line_MHz": 2.35}, "N1": {"Vzz_1e21_V_per_m2": -8.6, "asymmetry": 0.35, "Vzz_axis": "at 85° to the line to its nearest atom, an H", "isotope": "14N", "quadrupole_coupling_size_MHz": 4.25, "highest_NQR_line_MHz": 3.56}, "N2": {"Vzz_1e21_V_per_m2": 9.98, "asymmetry": 0.18, "Vzz_axis": "at 20° to its shortest bond (to N)", "isotope": "14N", "quadrupole_coupling_size_MHz": 4.93, "highest_NQR_line_MHz": 3.92}, "N3": {"Vzz_1e21_V_per_m2": -8.38, "asymmetry": 0.44, "Vzz_axis": "at 90° to the line to its nearest atom, an H", "isotope": "14N", "quadrupole_coupling_size_MHz": 4.14, "highest_NQR_line_MHz": 3.56}, "N4": {"Vzz_1e21_V_per_m2": -9.22, "asymmetry": 0.31, "Vzz_axis": "at 79° to the line to its nearest atom, an H", "isotope": "14N", "quadrupole_coupling_size_MHz": 4.56, "highest_NQR_line_MHz": 3.77}, "N5": {"Vzz_1e21_V_per_m2": 0.9, "asymmetry": 0.22, "Vzz_axis": "towards a neighbouring O", "isotope": "14N", "quadrupole_coupling_size_MHz": 0.446, "highest_NQR_line_MHz": 0.359}, "N6": {"Vzz_1e21_V_per_m2": 1.1, "asymmetry": 0.43, "Vzz_axis": "at 15° to its shortest bond (to O)", "isotope": "14N", "quadrupole_coupling_size_MHz": 0.542, "highest_NQR_line_MHz": 0.465}, "N7": {"Vzz_1e21_V_per_m2": -9.49, "asymmetry": 0.29, "Vzz_axis": "at 84° to the line to its nearest atom, an H", "isotope": "14N", "quadrupole_coupling_size_MHz": 4.69, "highest_NQR_line_MHz": 3.85}, "N8": {"Vzz_1e21_V_per_m2": 9.76, "asymmetry": 0.35, "Vzz_axis": "at 20° to its shortest bond (to N)", "isotope": "14N", "quadrupole_coupling_size_MHz": 4.82, "highest_NQR_line_MHz": 4.04}, "N9": {"Vzz_1e21_V_per_m2": -5.58, "asymmetry": 0.71, "Vzz_axis": "at 90° to the line to its nearest atom, an H", "isotope": "14N", "quadrupole_coupling_size_MHz": 2.76, "highest_NQR_line_MHz": 2.55}, "N10": {"Vzz_1e21_V_per_m2": -7.05, "asymmetry": 0.49, "Vzz_axis": "at 85° to the line to its nearest atom, an H", "isotope": "14N", "quadrupole_coupling_size_MHz": 3.49, "highest_NQR_line_MHz": 3.04}, "N11": {"Vzz_1e21_V_per_m2": -7.1, "asymmetry": 0.69, "Vzz_axis": "at 90° to the line to its nearest atom, an H", "isotope": "14N", "quadrupole_coupling_size_MHz": 3.51, "highest_NQR_line_MHz": 3.24}, "N12": {"Vzz_1e21_V_per_m2": -8.28, "asymmetry": 0.6, "Vzz_axis": "at 52° to its shortest bond (to N)", "isotope": "14N", "quadrupole_coupling_size_MHz": 4.09, "highest_NQR_line_MHz": 3.68}, "N13": {"Vzz_1e21_V_per_m2": -7.34, "asymmetry": 0.79, "Vzz_axis": "at 41° to its shortest bond (to C)", "isotope": "14N", "quadrupole_coupling_size_MHz": 3.63, "highest_NQR_line_MHz": 3.43}, "N14": {"Vzz_1e21_V_per_m2": -6.82, "asymmetry": 0.88, "Vzz_axis": "at 41° to its shortest bond (to C)", "isotope": "14N", "quadrupole_coupling_size_MHz": 3.37, "highest_NQR_line_MHz": 3.27}, "N15": {"Vzz_1e21_V_per_m2": -8.21, "asymmetry": 0.67, "Vzz_axis": "at 53° to its shortest bond (to N)", "isotope": "14N", "quadrupole_coupling_size_MHz": 4.06, "highest_NQR_line_MHz": 3.72}}}, "structure": {"cell": {"a": 8.066, "b": 8.427, "c": 11.184, "alpha": 102.68, "beta": 96.73, "gamma": 108.98}, "sites": [["C", "2i", 0.008, 0.2085, 0.2312], ["C", "2i", 0.0661, 0.5495, 0.7028], ["C", "2i", 0.0714, 0.7446, 0.8846], ["C", "2i", 0.2487, 0.0194, 0.8807], ["C", "2i", 0.3369, 0.7964, 0.4599], ["C", "2i", 0.4667, 0.7017, 0.6245], ["H", "2i", 0.0178, 0.2878, 0.0512], ["H", "2i", 0.0475, 0.3566, 0.4273], ["H", "2i", 0.0863, 0.0457, 0.7371], ["H", "2i", 0.1397, 0.2002, 0.2318], ["H", "2i", 0.1676, 0.5274, 0.8768], ["H", "2i", 0.2468, 0.9945, 0.5098], ["H", "2i", 0.2578, 0.6102, 0.0997], ["H", "2i", 0.2853, 0.9291, 0.0362], ["H", "2i", 0.3339, 0.4643, 0.0989], ["H", "2i", 0.3411, 0.9293, 0.6336], ["H", "2i", 0.3786, 0.261, 0.8672], ["H", "2i", 0.4315, 0.595, 0.4344], ["H", "2i", 0.4549, 0.2111, 1.0037], ["O", "2i", 0.1753, 0.9616, 0.3346], ["O", "2i", 0.1758, 0.2123, 0.5529], ["O", "2i", 0.1915, 0.799, 0.1606], ["O", "2i", 0.1982, 0.3156, 0.7529], ["O", "2i", 0.2789, 0.5161, 0.0431], ["N", "2i", 0.0124, 0.3473, 0.3345], ["N", "2i", 0.0842, 0.4267, 0.611], ["N", "2i", 0.1123, 0.5921, 0.8272], ["N", "2i", 0.1233, 0.9604, 0.775], ["N", "2i", 0.1563, 0.3161, 0.6422], ["N", "2i", 0.222, 0.8436, 0.2777], ["N", "2i", 0.2278, 0.8996, 0.9447], ["N", "2i", 0.3032, 0.7569, 0.3325], ["N", "2i", 0.3053, 0.9174, 0.5407], ["N", "2i", 0.3779, 0.1731, 0.9159], ["N", "2i", 0.4132, 0.6926, 0.5012], ["N", "2i", 0.4311, 0.3614, 0.2169], ["N", "2i", 0.4604, 0.8195, 0.7239], ["N", "2i", 0.4676, 0.4127, 0.3422], ["N", "2i", 0.4731, 0.2243, 0.1781]], "relaxed_in": "r²SCAN+rVV10", "starting_structure": "a measured one from the Crystallography Open Database"}, "ground_state": {"method": "r²SCAN+rVV10", "program": "dft", "energy_above_hull_meV_per_atom": 306, "magnetic_order": "none"}, "notes_on_the_results": {"notes": ["By Löwdin's projections, N2's p orbital along the axis of Vzz holds 0.98 electrons, and the two across it 1.46 each on average; N7's p orbital along the axis of Vzz holds 1.65 electrons, and the two across it 1.22 each on average; N8's p orbital along the axis of Vzz holds 0.97 electrons, and the two across it 1.46 each on average. These counts move charge from anions to cations, so they compare only between sites with like neighbours, and to about 0.03 electron. In our tests such counts followed large changes of a gradient, but not always those of about 10%.", "Where the asymmetry is near 1, Vzz's sign and axis say little."]}, "run_times": {"this_property": ["r²SCAN+rVV10 single point with electric field gradients (78 atoms, 60 k-points): 57 s on 16 vCPUs (Intel Xeon).", "r²SCAN+rVV10 single point (78 atoms, 60 k-points): 87 s on 16 vCPUs (Intel Xeon).", "Together these used 38 vCPU-minutes."]}}